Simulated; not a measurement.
{"formula": "Ti4FeRu", "space_group": "Amm2", "property": "magnetocrystalline anisotropy and orbital moments", "method": {"name": "r²SCAN with spin–orbit coupling, in the projected form, by second variation, summed by tetrahedra", "program": "dft", "known_error": "On 20 ferromagnetic metals in our tests, given their measured structures and orders, it had the measured easy direction for 16 and the anisotropy constant within a factor of two for 10, but another order can reverse its sign. r²SCAN has no unique form for spins that can tilt. On 60 random magnets with small cells, in the DFT code but with smearing, older PAW data and coarser k-meshes, the spin–orbit part in its multicollinear form, which we trust less, differed from the projected form's by a median of 21%, and had the other sign for 6. In the projected form, second variation came within 10% of self-consistent runs for 56 of the 58 of those that had both."}, "notes": ["The anisotropy is for 0 K, and includes the dipolar energy. We haven't tested the orbital moments against measurements.", "An element's sites are numbered as they come in the structure.", "The remaining notes are on the crystal's structure and ground state.", "r²SCAN puts the magnetic metals Cr, Fe and Co too low in energy beside many of their compounds, so one that has been made can seem unstable, most of all where that element is among its competing phases.", "r²SCAN can give a metal moments that are too large, or that the real one lacks, and can choose the wrong order."], "caution": "Some of these results are doubtful; see the notes after them.", "values": {"anisotropy_constant_MJ_per_m3": 0.0008, "anisotropy_energy_meV_per_magnetic_atom": 0.0005, "hard_axis": "a", "direction_is_clear_of_the_k_point_error": false, "orbital_moments_μB": {"spins along c": {"Ti1": -0.009, "Ti2": -0.006, "Ti3": -0.013, "Ti4": -0.003, "Fe": 0.024, "Ru": 0.003}, "spins along b": {"Ti1": -0.007, "Ti2": -0.007, "Ti3": -0.01, "Ti4": -0.003, "Fe": 0.023, "Ru": 0.003}}}, "structure": {"cell": {"a": 4.393, "b": 3.075, "c": 13.169}, "sites": [["Ti", "2a", 0, 0, 0], ["Ti", "2a", 0, 0, 0.3075], ["Ti", "2b", 0.5, 0, 0.1502], ["Ti", "2b", 0.5, 0, 0.4663], ["Fe", "2a", 0, 0, 0.6505], ["Ru", "2b", 0.5, 0, 0.81]], "relaxed_in": "r²SCAN", "starting_structure": "a calculated one from the Open Quantum Materials Database"}, "ground_state": {"method": "r²SCAN", "program": "dft", "energy_above_hull_meV_per_atom": 28, "magnetic_order": "antiferromagnetic", "kind_of_order_is_decided_in_this_method": false}, "notes_on_the_results": {"notes": ["In the calculated order, spins are parallel out to 6.15 Å, and opposed in all of the Fe–Fe pairs at 6.76 Å and in none at 7.56 Å. The real crystal's pattern can be another.", "Spin–orbit coupling is added to the collinear state by second variation. In r²SCAN the spin moments within atomic spheres are Ti1 ±0.30, Ti2 ±0.26, Ti3 ±0.41, Ti4 ±0.13, Fe ±1.32, Ru ±0.07 μB. The magnetic atoms are taken to be those of Fe.", "The easiest direction comes out as c. Spins along b cost 0.0005 meV per magnetic atom more, and along a, the hardest, 0.0206. The barrier between the first two is K = 0.0008 MJ/m³, to within about 0.0079 from the k-points and how they are summed. K is too near its error, so which direction is easier isn't settled.", "In meV per magnetic atom, the energy along b less that along c is made of +0.0006 from spin–orbit coupling in second variation with smearing, +0.0054 from removing the smearing and −0.0055 from the dipolar fields between the atoms (without a sample's shape). Half the change in each element's spin–orbit energy is Ti −0.0001, Fe −0.0105, Ru +0.0109. That splits what two elements cause together equally between them, and would add up to the first part if second order were exact. The shares leave out what removing the smearing adds, so they are at best a rough guide to which element causes the anisotropy.", "Orbital moments are means over a site's atoms, projected on orthogonalised (Löwdin) atomic orbitals, in second variation, and positive where parallel to the atom's spin.", "The elements' parts nearly cancel, so second variation may be far off a self-consistent result.", "The dipolar part is summed over the spin density of the run without spin–orbit coupling. It leaves out each atom's field on itself, taking an atom to be all the points that lie nearest to it. With touching spheres as the atoms, it would be −0.0044 meV per magnetic atom, in place of −0.0055.", "In its projected form, r²SCAN sees the spin density only along the direction that is being tested, so a tilt of the spins away from that direction has no exchange field.", "The finest k-mesh has 2,352 points. The directions' energies are summed on it by tetrahedra, which have no smearing but converge more slowly with the k-mesh. The density, the spin and orbital moments and the elements' shares have a Gaussian smearing of 0.1 eV. The PAW data and the cutoff, of 561 eV, are the defaults of the DFT code.", "The remaining notes are on the crystal's structure and ground state.", "The magnetic order is undecided, since the lowest states are too close to rank with confidence."]}, "run_times": {"this_property": ["r²SCAN single point (12 atoms, 294 k-points, spin-polarised): 55 s on 8 vCPUs (Intel Xeon).", "NumPy and SciPy, dipolar sum over the spin density: 6 s on 8 vCPUs (Intel Xeon).", "r²SCAN single point with force-theorem magnetic anisotropy, continued from the converged state (12 atoms, 294 k-points, 2,352-point k-mesh for the non-self-consistent bands, spin-polarised): 8.8 min on 8 vCPUs (Intel Xeon).", "Together these used 78 vCPU-minutes."]}}